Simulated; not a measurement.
{"formula": "KLiMoO4", "space_group": "Cc", "property": "orbital make-up of the electronic states", "method": {"name": "r²SCAN, with Löwdin's projections of the states", "program": "our DFT code", "known_error": "In our tests on 61 crystals, our DFT code and VASP agreed within 0.05 eV on a centre and 1 point on a share nine times in ten, but another choice of orbitals often changes a share by 10 to 60% of itself, and typically moves a centre by 0.1 eV, or by 0.3 for an early metal's d and 0.7 for a metal's p."}, "notes": ["Our DFT code projects the states on free atoms' orbitals, made orthogonal by Löwdin's method, and our own script averages over energy, so counts and shares are approximate.", "A shell's centre is the mean energy of the middle 80% of its filled states, over all its element's atoms, and its marks are the means around their 10% and 90% points. Its count includes its share of the bonds, so a formally empty shell has one too.", "What a shell has below the lowest energy that is counted, as in the 2s bands of N, O and F, is left out, so its count can be short.", "Energies are from the valence-band top, and states are counted down to −12 eV, or −17 for K 3p. A shell may have gaps between its marks, so its centre is a mean and needn't be a level. Weight in a distant band can pull a mark far out, and the centre too.", "The shares of the highest filled and the lowest empty state are means over any states that are degenerate with them. Those within 0.3 eV can differ, since a flatter band nearby can outweigh that state.", "The rest of the states lies in shells that aren't named, such as most elements' outer s, or in no orbital, as between the atoms. Most metals' empty p shells aren't projected on, so their neighbours' counts and shares take in part of that weight.", "The remaining notes are on the crystal's structure and ground state.", "In a wide-gap oxide of Ti, V, Nb, Ta, Mo or W, the gap in r²SCAN is typically 0 to 15% below the measured edge of absorption, by our tests."], "values": {"filled_shells": {"K 3p": {"electrons_per_atom": 6.0, "centre_eV": -10.77, "lower_mark_eV": -10.8, "upper_mark_eV": -10.7}, "Mo 4d": {"electrons_per_atom": 3.4, "centre_eV": -3.06, "lower_mark_eV": -3.5, "upper_mark_eV": -2.7}, "O 2p": {"electrons_per_atom": 4.9, "centre_eV": -1.34, "lower_mark_eV": -3.3, "upper_mark_eV": -0.2}}, "shares_within_0.3_eV_of_the_valence_band_top_percent": {"O 2p": 98, "the rest": 2}, "shares_within_0.3_eV_of_the_conduction_band_bottom_percent": {"Mo 4d": 55, "O 2p": 37, "the rest": 8}, "shares_of_the_highest_filled_state_percent": {"O 2p": 99, "the rest": 1}, "shares_of_the_lowest_empty_state_percent": {"Mo 4d": 55, "O 2p": 37, "the rest": 8}}, "structure": {"cell": {"a": 9.404, "b": 5.518, "c": 9.803, "beta": 111.67}, "sites": [["K", "4a", 0, 0.2116, 0], ["Li", "4a", 0.1203, 0.2381, 0.3702], ["Mo", "4a", 0.2455, 0.2484, 0.7469], ["O", "4a", 0.101, 0.0693, 0.7721], ["O", "4a", 0.2079, 0.4418, 0.2663], ["O", "4a", 0.2482, 0.1939, 0.5704], ["O", "4a", 0.4262, 0.1743, 0.8803]], "relaxed_in": "r²SCAN", "starting_structure": "a calculated one from the Open Quantum Materials Database"}, "ground_state": {"method": "r²SCAN", "program": "our DFT code", "energy_above_hull_meV_per_atom": 0, "magnetic_order": "none"}, "notes_on_the_results": {"notes": ["The highest energy at which K 3p holds most of the states is −10.71 eV, and the next band begins 7.05 eV above that."]}, "run_times": {"this_property": ["Our DFT code, r²SCAN single point with density of states (14 atoms, 6×6×6 k-mesh, 12×12×12 k-mesh for the density of states): 53 s on 16 vCPUs (AMD EPYC)."]}}